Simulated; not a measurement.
{"material": "amorphous SiO₂/largely crystalline HfO₂ with an oxide layer of 75% Nb and 25% Mo", "family": "dipole layers between amorphous silica and largely crystalline hafnia", "design": {"dopant": "Mo", "codopant": "Nb", "share": 75}, "added_cations_1e14_per_cm2": {"Mo": 1.81, "Nb": 5.44}, "method": "Learned potentials made this structure. NEP89 quenched the two films, and PET-MAD relaxed them, and then, with every mass set to 25 u, melted the middle of the stack at 5000 K, held it at 3200 K for 4.5 ps, cooled it to 1400 K in 9 ps and then to 100 K, and relaxed it. r²SCAN at 500 eV (PAW, Γ point, dipole correction) then relaxed it for up to 12 steps, towards 0.12 eV/Å. Atoms tagged 0 stayed where the potentials put them, and those tagged 2 moved as one body. The undoped stacks' and crystalline oxides' values were calculated beforehand in the DFT code, with the same PAW files. A threshold shift is the vacuum step of a blank, which is the same stack with a layer of HfO₂, less this stack's.", "check_against_measurements": "This method missed its check: for six elements, differences between mean shifts were 0.32 V off, where 0.25 was allowed and predicting no change gives 0.44. That supports a large change's direction, and not its size. The other quantities are unchecked. No measured shift was compared for Mo. No measured shift was compared for Nb.", "limits": "There is no silicon channel, gate metal or fixed charge, and the layer was put at the interface by hand. The potentials have no explicit long-range electrostatics. PET-MAD's energies favour large dipoles more than r²SCAN's do, so it probably exaggerates differences between layers. The slab's free faces can set its gap. The melt's height is fixed by an assumed volume for each oxide, which the added thickness mostly repeats.", "note": "This is one small glass. Its step scatters from glass to glass by 0.6 to 1.2 V, depending on the layer, so only the mean of many is a prediction. A state's shares are as the DFT code divides it among the atoms, and another division would give other shares.", "zero_of_the_shifts": "The blank only adds HfO₂ to HfO₂, which should shift nothing, yet its vacuum step lies 0.26 ± 0.05 V from that of the stack with no layer, for an unknown cause. So the zero of these shifts is unsure by about that much, and those from the blank were mostly more negative than the measured ones. This layer's mean shift is negative from the blank and positive from the stack with no layer, so the calculation doesn't show which way it moves a threshold.", "threshold_shift_of_all_cells_V": {"mean": -0.178, "standard_error": 0.065, "cells": 124, "mean_from_the_stack_with_no_layer": 0.084}, "r2SCAN": {"vacuum_step_hafnia_less_silica_eV": 0.288, "slab_gap_eV": 1.947, "highest_filled_state_shares": {"O": 0.95, "Si": 0.0, "Hf": 0.05, "Nb": 0.0, "Mo": 0.0}, "lowest_empty_state_shares": {"O": 0.35, "Si": 0.01, "Hf": 0.02, "Nb": 0.29, "Mo": 0.33}, "threshold_shift_V": -2.113, "largest_force_left_eV_per_angstrom": 0.106, "dopants": {"Mo": {"effective_coordination_number": 4.11, "oxygen_bond_angstrom": 1.811, "share_of_its_oxygens_on_Si": 0.2, "share_of_its_oxygens_on_Hf": 0.6}, "Nb": {"effective_coordination_number": 4.62, "oxygen_bond_angstrom": 1.906, "share_of_its_oxygens_on_Si": 0.3, "share_of_its_oxygens_on_Hf": 0.63}}, "Si_O_Si_bridges": 42, "oxygens_on_one_Si": 12, "O_O_bonds": 0}, "structure_from_the_learned_potentials": {"cell_angstrom": [10.5, 10.5, 30.0], "elements": "O Si O O O O O O Si Si O O O Si O O O Si O O Si O O O Si Si O Si Si Si Si O O O O O O Si Si O Si O Si O O O O O Si Si O O O Si O O O Si O O Si O Si O O Si Si O O O O O Hf O O O Hf O O O O O O O O O Hf O Hf O O O O O O O Hf O O O O O Hf O Hf O O O Hf O Hf Hf Hf O O O Hf O Hf Hf O O O Hf Hf O Hf O Hf O O Hf O O O Hf O Hf Hf Hf O Hf O O Nb Nb O Nb O O O O O O O O O O O O O O O Nb Nb O Mo O Nb O Mo O O", "tags": "11000011000111110101000110110001100010001001010111000100100101010110100021211122221122221212212211122111121222221212111121122122212211111212211111111111111111111111111111111", "positions_angstrom": [[8.579, 3.296, 11.675], [0.703, 1.232, 9.247], [7.84, 9.416, 5.68], [8.157, 5.403, 7.469], [1.144, 0.239, 5.927], [3.814, 4.537, 5.667], [7.533, 9.235, 10.261], [6.618, 0.999, 9.781], [5.002, 1.686, 6.202], [2.759, 5.348, 6.63], [5.724, 2.92, 5.457], [2.894, 3.781, 11.782], [4.961, 9.4, 10.15], [4.997, 2.548, 14.702], [4.842, 2.539, 13.072], [7.633, 5.789, 11.667], [7.448, 3.324, 8.978], [8.912, 4.866, 11.34], [1.737, 1.59, 8.049], [3.19, 2.018, 18.214], [8.158, 5.497, 5.842], [0.932, 2.723, 5.729], [3.029, 6.828, 6.048], [9.274, 5.06, 9.784], [9.816, 8.876, 13.858], [9.995, 9.21, 8.732], [9.989, 8.829, 10.327], [9.697, 2.116, 11.566], [6.322, 9.556, 6.246], [4.019, 7.942, 6.664], [8.679, 4.283, 8.52], [5.554, 5.772, 9.893], [10.354, 5.177, 12.078], [1.177, 5.092, 6.529], [6.14, 9.698, 7.864], [0.122, 8.522, 5.684], [1.598, 0.368, 10.314], [4.744, 5.787, 8.526], [5.435, 4.437, 5.911], [9.903, 0.354, 8.782], [6.034, 6.014, 11.428], [5.652, 0.36, 5.586], [0.051, 3.935, 6.307], [5.23, 4.883, 12.233], [9.838, 3.474, 7.701], [5.068, 2.998, 10.317], [8.956, 8.503, 7.72], [3.538, 2.243, 15.383], [4.82, 8.864, 11.684], [6.108, 2.389, 9.161], [4.578, 7.365, 8.101], [5.369, 8.294, 5.832], [9.338, 4.465, 5.353], [8.787, 9.524, 11.242], [8.583, 6.984, 5.442], [2.973, 9.179, 6.574], [0.061, 2.4, 10.192], [1.333, 9.26, 6.531], [5.412, 1.902, 7.748], [2.716, 7.119, 16.372], [9.041, 8.372, 6.098], [4.439, 8.39, 14.699], [1.845, 1.586, 6.429], [5.301, 9.969, 12.712], [5.596, 4.886, 7.473], [4.536, 3.492, 11.798], [6.305, 9.952, 9.456], [3.397, 1.702, 6.02], [2.9, 0.606, 12.896], [3.217, 5.222, 8.213], [0.969, 8.95, 8.087], [6.674, 5.241, 5.212], [6.472, 7.738, 24.361], [6.168, 2.826, 20.487], [10.428, 5.999, 24.735], [5.666, 2.7, 17.351], [9.687, 0.713, 20.471], [0.859, 2.218, 20.125], [2.37, 9.495, 24.782], [5.175, 9.486, 24.731], [2.689, 4.24, 22.958], [10.47, 4.251, 22.771], [6.676, 9.034, 20.597], [9.06, 2.736, 21.172], [2.371, 5.989, 24.776], [7.945, 0.741, 22.97], [6.471, 0.738, 24.358], [7.617, 9.491, 24.788], [9.655, 5.986, 18.048], [10.476, 0.742, 22.774], [7.845, 0.701, 17.122], [10.421, 2.502, 24.725], [2.695, 0.74, 22.967], [1.417, 5.468, 21.204], [5.226, 7.732, 22.773], [7.948, 7.745, 22.977], [4.232, 10.249, 14.408], [3.909, 6.184, 21.075], [9.154, 9.4, 21.21], [5.218, 4.237, 22.765], [2.365, 2.494, 24.777], [3.816, 2.149, 20.781], [6.053, 0.478, 20.767], [0.088, 7.843, 17.01], [7.36, 4.51, 20.6], [10.478, 7.756, 22.782], [5.331, 0.752, 18.901], [7.942, 4.246, 22.965], [3.809, 5.989, 23.248], [7.612, 2.491, 24.776], [9.06, 5.995, 23.261], [1.221, 4.243, 24.355], [0.857, 8.839, 18.922], [5.224, 0.734, 22.77], [1.123, 10.071, 20.462], [5.174, 5.982, 24.727], [4.608, 8.07, 16.697], [8.166, 7.537, 18.305], [8.328, 7.704, 20.437], [5.014, 7.843, 20.538], [5.17, 2.49, 24.724], [6.178, 4.597, 18.699], [4.126, 9.664, 21.008], [1.227, 7.745, 24.365], [1.222, 0.744, 24.359], [9.716, 10.052, 18.594], [3.811, 9.49, 23.253], [7.617, 5.988, 24.786], [9.055, 2.495, 23.251], [6.668, 6.397, 20.635], [10.427, 9.503, 24.746], [3.805, 2.491, 23.247], [0.107, 5.354, 16.344], [7.804, 0.832, 20.03], [2.392, 7.567, 19.198], [10.487, 4.145, 20.576], [8.838, 4.48, 19.185], [6.467, 4.239, 24.353], [2.429, 0.988, 19.892], [9.064, 9.495, 23.265], [2.696, 7.743, 22.97], [8.552, 9.251, 17.121], [4.875, 7.759, 18.615], [9.011, 5.769, 21.217], [1.903, 10.008, 11.952], [1.291, 4.134, 12.758], [3.631, 4.452, 19.018], [4.756, 2.978, 19.144], [5.778, 1.134, 15.065], [2.205, 10.409, 15.277], [9.079, 0.623, 11.545], [4.297, 10.192, 16.595], [5.44, 6.114, 16.504], [0.9, 1.974, 16.464], [8.709, 8.74, 12.65], [10.212, 7.325, 19.588], [7.973, 5.083, 16.712], [0.444, 9.814, 13.099], [6.507, 9.165, 16.811], [0.278, 2.488, 12.781], [9.145, 9.373, 15.211], [1.687, 5.052, 14.215], [5.844, 3.848, 15.158], [2.484, 5.822, 19.787], [1.059, 6.746, 15.679], [1.99, 10.399, 18.04], [6.314, 4.642, 16.848], [3.163, 8.613, 11.803], [6.034, 0.622, 17.095], [0.194, 7.531, 14.159], [2.34, 1.122, 16.579], [5.607, 7.472, 11.887], [0.848, 5.019, 18.845]]}, "structure_after_r2SCAN": {"cell_angstrom": [10.5, 10.5, 30.0], "elements": "O Si O O O O O O Si Si O O O Si O O O Si O O Si O O O Si Si O Si Si Si Si O O O O O O Si Si O Si O Si O O O O O Si Si O O O Si O O O Si O O Si O Si O O Si Si O O O O O Hf O O O Hf O O O O O O O O O Hf O Hf O O O O O O O Hf O O O O O Hf O Hf O O O Hf O Hf Hf Hf O O O Hf O Hf Hf O O O Hf Hf O Hf O Hf O O Hf O O O Hf O Hf Hf Hf O Hf O O Nb Nb O Nb O O O O O O O O O O O O O O O Nb Nb O Mo O Nb O Mo O O", "tags": "11000011000111110101000110110001100010001001010111000100100101010110100021211122221122221212212211122111121222221212111121122122212211111212211111111111111111111111111111111", "positions_angstrom": [[8.547, 3.116, 11.649], [0.734, 1.187, 9.265], [7.84, 9.416, 5.68], [8.157, 5.403, 7.469], [1.144, 0.239, 5.927], [3.814, 4.537, 5.667], [7.573, 9.16, 10.224], [6.666, 0.951, 9.754], [5.002, 1.686, 6.202], [2.759, 5.348, 6.63], [5.724, 2.92, 5.457], [2.854, 3.561, 11.644], [5.007, 9.31, 10.129], [4.938, 2.217, 14.653], [4.763, 2.341, 13.022], [7.581, 5.576, 11.702], [7.448, 3.324, 8.978], [8.884, 4.695, 11.362], [1.737, 1.59, 8.049], [3.256, 1.506, 18.176], [8.158, 5.497, 5.842], [0.932, 2.723, 5.729], [3.029, 6.828, 6.048], [9.261, 4.997, 9.818], [9.872, 8.513, 13.772], [9.995, 9.21, 8.732], [10.031, 8.759, 10.295], [9.686, 1.958, 11.593], [6.322, 9.556, 6.246], [4.019, 7.942, 6.664], [8.679, 4.283, 8.52], [5.537, 5.694, 9.89], [10.315, 4.985, 12.108], [1.177, 5.092, 6.529], [6.14, 9.698, 7.864], [0.122, 8.522, 5.684], [1.629, 0.275, 10.269], [4.744, 5.787, 8.526], [5.435, 4.437, 5.911], [9.903, 0.354, 8.782], [5.999, 5.856, 11.444], [5.652, 0.36, 5.586], [0.051, 3.935, 6.307], [5.138, 4.749, 12.22], [9.838, 3.474, 7.701], [5.09, 2.907, 10.305], [8.956, 8.503, 7.72], [3.513, 1.811, 15.344], [4.837, 8.716, 11.641], [6.135, 2.347, 9.161], [4.578, 7.365, 8.101], [5.369, 8.294, 5.832], [9.338, 4.465, 5.353], [8.811, 9.37, 11.244], [8.583, 6.984, 5.442], [2.973, 9.179, 6.574], [0.083, 2.318, 10.244], [1.333, 9.26, 6.531], [5.412, 1.902, 7.748], [2.801, 6.682, 16.248], [9.041, 8.372, 6.098], [4.406, 8.072, 14.557], [1.845, 1.586, 6.429], [5.294, 9.814, 12.677], [5.596, 4.886, 7.473], [4.49, 3.334, 11.778], [6.34, 9.902, 9.46], [3.397, 1.702, 6.02], [2.867, 0.354, 12.863], [3.217, 5.222, 8.213], [0.969, 8.95, 8.087], [6.674, 5.241, 5.212], [6.484, 7.262, 24.221], [6.239, 2.364, 20.356], [10.44, 5.523, 24.594], [5.723, 2.289, 17.25], [9.777, 0.241, 20.367], [0.966, 1.679, 20.075], [2.382, 9.02, 24.642], [5.186, 9.011, 24.591], [2.7, 3.764, 22.818], [10.481, 3.775, 22.631], [6.682, 8.577, 20.496], [9.098, 2.258, 21.034], [2.382, 5.514, 24.636], [7.956, 0.265, 22.83], [6.482, 0.262, 24.218], [7.628, 9.016, 24.648], [9.688, 5.471, 17.918], [10.487, 0.266, 22.634], [7.906, 0.285, 17.017], [10.432, 2.027, 24.585], [2.706, 0.264, 22.826], [1.46, 4.942, 21.066], [5.237, 7.256, 22.633], [7.959, 7.269, 22.837], [4.193, 9.938, 14.384], [3.932, 5.726, 20.918], [9.182, 8.921, 21.067], [5.23, 3.761, 22.625], [2.376, 2.018, 24.636], [3.883, 1.705, 20.7], [6.169, 0.04, 20.656], [0.166, 7.46, 16.899], [7.399, 4.071, 20.49], [10.489, 7.28, 22.642], [5.435, 0.322, 18.795], [7.953, 3.77, 22.825], [3.82, 5.513, 23.108], [7.623, 2.016, 24.636], [9.071, 5.519, 23.121], [1.232, 3.768, 24.214], [0.879, 8.336, 18.861], [5.235, 0.258, 22.63], [1.161, 9.546, 20.403], [5.185, 5.507, 24.586], [4.7, 7.666, 16.549], [8.216, 7.084, 18.146], [8.357, 7.236, 20.318], [5.017, 7.406, 20.402], [5.181, 2.014, 24.584], [6.194, 4.19, 18.606], [4.07, 9.253, 20.821], [1.238, 7.269, 24.224], [1.233, 0.268, 24.219], [9.791, 9.601, 18.475], [3.822, 9.015, 23.113], [7.628, 5.512, 24.646], [9.066, 2.019, 23.111], [6.686, 5.954, 20.487], [10.438, 9.027, 24.605], [3.817, 2.015, 23.107], [0.176, 4.962, 16.201], [7.889, 0.355, 19.887], [2.414, 7.064, 19.055], [10.546, 3.613, 20.444], [8.865, 4.004, 19.062], [6.478, 3.763, 24.213], [2.58, 0.384, 19.887], [9.075, 9.019, 23.125], [2.707, 7.267, 22.83], [8.611, 8.82, 17.021], [4.879, 7.434, 18.473], [9.036, 5.292, 21.08], [1.909, 9.793, 11.863], [1.28, 3.908, 12.672], [3.665, 3.969, 18.872], [4.804, 2.514, 19.053], [5.797, 0.835, 14.959], [2.194, 10.008, 15.239], [9.096, 0.458, 11.579], [4.361, 9.817, 16.505], [5.654, 5.816, 16.406], [0.895, 1.479, 16.596], [8.733, 8.47, 12.574], [10.226, 6.816, 19.463], [8.046, 4.51, 16.59], [0.481, 9.471, 13.013], [6.567, 8.771, 16.646], [0.256, 2.284, 12.81], [9.205, 9.004, 15.121], [1.79, 4.723, 14.132], [5.733, 3.544, 15.109], [2.508, 5.324, 19.648], [1.116, 6.393, 15.591], [2.095, 9.862, 18.008], [6.357, 4.247, 16.774], [3.187, 8.417, 11.685], [6.101, 0.244, 16.969], [0.221, 7.154, 14.044], [2.352, 0.655, 16.611], [5.646, 7.342, 11.866], [0.871, 4.518, 18.708]]}, "run_times": ["melt and quench of 2 cells with the learned potential PET-MAD, 64 runs (173 atoms): 2,499 to 8,274 s each on 4 vCPUs (AMD EPYC, Intel Xeon).", "r²SCAN relaxation, 127 runs (173 atoms): 129 to 1,338 s each on 16 vCPUs (AMD EPYC, Intel Xeon).", "HSE06 single point, 4 runs (173 atoms): 445 to 1,099 s each on 16 vCPUs (AMD EPYC, Intel Xeon)."]}